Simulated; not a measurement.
{"formula": "K2Sc2As2O", "space_group": "I4/mmm", "property": "spin–orbit splittings at the band edges", "method": {"name": "r²SCAN with spin–orbit coupling", "program": "dft", "known_error": "In our tests on 11 semiconductors with no atom heavier than tellurium, r²SCAN's split-off energies were typically 5% under the measured ones (in Carrier and Wei, arXiv:cond-mat/0403409), while its gaps are usually too narrow, and its spin splittings have had only one test against measurement (Sakano et al., arXiv:1205.3005)."}, "notes": ["The bands, and so the gap, were made self-consistent with spin–orbit coupling, with no atom moved.", "The crystal has an inversion, which with time reversal keeps every level twofold, so no band's spins are split.", "Coordinates of k are in the reciprocal axes of the conventional cell."], "caution": "The crystal's structure or ground state is in some doubt; see the notes after the results.", "structure": {"cell": {"a": 4.36, "c": 16.939}, "sites": [["K", "4e", 0, 0, 0.1795], ["Sc", "4c", 0, 0.5, 0], ["As", "4e", 0, 0, 0.3935], ["O", "2a", 0, 0, 0]], "relaxed_in": "r²SCAN", "starting_structure": "a calculated one from the Alexandria database"}, "values": {"r²SCAN_gap_without_the_coupling_eV": 0.12, "r²SCAN_gap_with_the_coupling_eV": 0.11, "valence_top_at": "near k = (0.14, 0.14, 0)", "conduction_bottom_at": "Γ", "valence_spin_splitting_meV": 0, "valence_spin_splitting_coefficient_α_eV_Å": 0, "conduction_spin_splitting_meV": 0, "conduction_spin_splitting_coefficient_α_eV_Å": 0}, "ground_state": {"method": "r²SCAN", "program": "dft", "energy_above_hull_meV_per_atom": 3, "magnetic_order": "none"}, "notes_on_the_results": {"notes": ["Without the coupling, neither edge is a threefold level that lies clear of the other bands, so no split-off energy is given.", "The remaining notes are on the crystal's structure and ground state.", "In r²SCAN, a gap as narrow as this crystal's is often half the real one, or less."]}, "run_times": {"this_property": ["r²SCAN+SOC single point with band energies (7 atoms, 100 k-points, with a search for the band edges over many further k-points): 5 s on 16 vCPUs (AMD EPYC)."]}}